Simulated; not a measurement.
{"formula": "ZnVF5", "space_group": "P2_1/c", "property": "magnetic ordering temperature, exchange couplings and magnons", "method": {"name": "r²SCAN+U (U = 1 eV on V) fit to collinear orders' energies, with a classical Monte Carlo", "program": "The DFT code and UppASD 6.0.2", "known_error": "On oxides and fluorides with a U it was mostly too low, and came within a quarter of the measured ordering temperature for 7 of 9 in our first test but only 1 of 11 in a second, where it gave 0.1 to 2 times the measured one, and it was far too high for a ferromagnetic iodide."}, "notes": ["These values belong to the calculated collinear order, which may well not be the real one, and another order would have others.", "The couplings are from the energies of collinear orders, with the relaxed crystal held. 23 runs were made, in cells of up to 56 atoms. The k-meshes have 20 to 36 points.", "The model leaves out anisotropy, which can hold a collinear order against a small gain.", "The Curie–Weiss temperature is much rougher than an ordering temperature, and can have the wrong sign where couplings compete.", "A coupling's neighbours are the number of such pairs that an atom of its first site has, on average.", "With the same couplings, quantum spins S would have mean-field and Curie–Weiss temperatures (S + 1)/S times as large as these classical ones.", "With a U the couplings and magnons may still be too strong. Classical spins order too low, which can hide that in the temperature.", "The remaining notes are on the crystal's structure and ground state.", "In our tests on five chlorides and bromides, the gap in r²SCAN with a U was up to 1.5 eV too narrow. We have tested no fluoride, whose gap may be several eV too narrow.", "r²SCAN+U can choose the wrong magnetic order, or give one to a crystal that really has none."], "caution": "Some of these results are doubtful; see the notes after them.", "values": {"curie_temperature_K": null, "mean_field_temperature_K": 2.0, "curie_weiss_temperature_K": 2.0, "model_keeps_the_order": false, "magnon_bandwidth_meV": null, "mean_spins_with_what_they_induce_μB": {"V": 2.0}, "chief_couplings": [{"pair": "V–V", "distance_Å": 3.74, "neighbours": 2, "J_meV": -0.03}, {"pair": "V–V", "distance_Å": 5.02, "neighbours": 2, "J_meV": 0.09}, {"pair": "V–V", "distance_Å": 5.15, "neighbours": 2, "J_meV": 0.05}, {"pair": "V–V", "distance_Å": 5.18, "neighbours": 2, "J_meV": 0.09}, {"pair": "V–V", "distance_Å": 5.29, "neighbours": 1, "J_meV": 0.0}, {"pair": "V–V", "distance_Å": 5.55, "neighbours": 1, "J_meV": 0.02}, {"pair": "V–V", "distance_Å": 6.02, "neighbours": 1, "J_meV": 0.08}, {"pair": "V–V", "distance_Å": 6.25, "neighbours": 1, "J_meV": 0.03}, {"pair": "V–V", "distance_Å": 6.91, "neighbours": 2, "J_meV": 0.0}, {"pair": "V–V", "distance_Å": 7.13, "neighbours": 1, "J_meV": 0.0}, {"pair": "V–V", "distance_Å": 7.44, "neighbours": 2, "J_meV": 0.0}, {"pair": "V–V", "distance_Å": 7.46, "neighbours": 2, "J_meV": -0.01}, {"pair": "V–V", "distance_Å": 7.46, "neighbours": 2, "J_meV": 0.0}]}, "structure": {"cell": {"a": 5.02, "b": 9.695, "c": 7.467, "beta": 109.71}, "sites": [["Zn", "4e", 0.0292, 0.0125, 0.2351], ["V", "4e", 0.3937, 0.2425, 0.6231], ["F", "4e", 0.0824, 0.1186, 0.598], ["F", "4e", 0.1489, 0.1078, 1.0066], ["F", "4e", 0.2791, 0.6441, 0.3371], ["F", "4e", 0.3702, 0.5939, 0.7614], ["F", "4e", 0.35, 0.1749, 0.3604]], "relaxed_in": "r²SCAN+U (U = 1 eV on V)", "starting_structure": "a calculated one from the Materials Project"}, "ground_state": {"method": "r²SCAN+U", "program": "dft", "energy_above_hull_meV_per_atom": 43, "magnetic_order": "ferromagnetic", "kind_of_order_is_decided_in_this_method": false}, "notes_on_the_results": {"notes": ["They are fitted to E = −Σ J e·e over pairs of unit vectors, so a positive J favours parallel spins. There are 14 couplings, out to 7.5 Å, which take in those of longer bonds. Of the couplings, 1 is too small to tell from none, and taken as none. The fit has no separate term for one bond within that reach, at 7.20 Å, so its coupling is either missing or taken in by others. The fit misses the energies by 0.00 meV per spin, where those energies span 0.50 meV per spin.", "All of one atom's couplings add up to: V +0.52 meV.", "Cooled in UppASD, the model ends in a spiral with a period of about 29 Å, under 0.01 meV per spin below this order. That gain is 0.9% of the cooled state's energy. In that state the V–V pairs at 3.74 Å that are parallel in this order have a mean cosine of +0.69, and the V–V pairs at 7.46 Å that are parallel in this order have a mean cosine of +0.14.", "In a classical Monte Carlo (UppASD) the cooled state orders at 1.3 K, against 2.0 K in mean field. Since that state isn't the collinear order that was calculated, only the mean-field figure, which is nearly the same for both, is given as a value.", "The remaining notes are on the crystal's structure and ground state.", "Another structure of this formula, one from the Materials Project in space group C2/c, lies 7 meV per atom below the crystal.", "The magnetic order is undecided, since the lowest states are too close to rank with confidence.", "The gap depends on the order: in r²SCAN+U and on the same k-points, another state, with opposed spins and no net moment, has a gap that is 0.07 eV wider."]}, "run_times": {"this_property": ["r²SCAN+U single point, 23 runs (spin-polarised): from 11 s (28 atoms, 36 k-points) to 37 s (56 atoms, 20 k-points) on 16 vCPUs, summing to 8.3 min.", "UppASD, classical Heisenberg Monte Carlo temperature scan with the model's ground state (4 spins and 42 couplings per cell, supercells of some thousands of spins): 63 s on 16 vCPUs (AMD EPYC).", "Together these used 2.5 vCPU-hours."]}}